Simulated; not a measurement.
{"formula": "Mg2IrSi2", "space_group": "C2/m", "property": "electric field gradients and quadrupole couplings", "method": {"name": "r²SCAN", "program": "dft", "known_error": "These runs use's own PAW data, which differ from the ground state's."}, "notes": ["The gradients are for atoms at rest. Vzz is the tensor's principal value of largest size. A coupling is the size of eQVzz/h, for the isotope's tabulated quadrupole moment Q (Stone, IAEA, INDC(NDS)-0833, 2021). A site's number counts its element's sites in the structure's order.", "Spin–orbit coupling is left out, which can move the gradients at and beside Ir. In our tests it moved some heavy elements' by next to nothing, and Bi's in Bi₂Se₃ by over half."], "caution": "The crystal's structure or ground state is in some doubt; see the notes after the results.", "structure": {"cell": {"a": 9.833, "b": 4.065, "c": 9.492, "beta": 117.89}, "sites": [["Mg", "4i", 0.006, 0, 0.1813], ["Mg", "4i", 0.1929, 0, 0.6087], ["Ir", "4i", 0.2734, 0, 0.1372], ["Si", "4i", 0.3639, 0, 0.9428], ["Si", "4i", 0.4889, 0, 0.618]], "relaxed_in": "r²SCAN", "starting_structure": "a calculated one from the Open Quantum Materials Database"}, "values": {"sites": {"Mg1": {"Vzz_1e21_V_per_m2": -0.95, "asymmetry": 0.35, "isotope": "25Mg", "quadrupole_coupling_size_MHz": 4.55, "highest_NQR_line_MHz": 1.33}, "Mg2": {"Vzz_1e21_V_per_m2": -0.44, "asymmetry": 0.58, "isotope": "25Mg", "quadrupole_coupling_size_MHz": 2.13, "highest_NQR_line_MHz": 0.604}, "Ir": {"Vzz_1e21_V_per_m2": -18.8, "asymmetry": 0.07, "Vzz_axis": "at 60° to its shortest bond (to Si)", "isotope": "191Ir", "quadrupole_coupling_size_MHz": 372, "highest_NQR_line_MHz": 186}, "Si1": {"Vzz_1e21_V_per_m2": 3.07, "asymmetry": 0.17}, "Si2": {"Vzz_1e21_V_per_m2": -2.29, "asymmetry": 0.41}}}, "ground_state": {"method": "r²SCAN", "program": "dft", "energy_above_hull_meV_per_atom": 22, "magnetic_order": "none"}, "notes_on_the_results": {"notes": ["By Löwdin's projections in the DFT code, Ir's d orbitals hold 8.35 electrons, and dxy + dx²−y² − (dxz + dyz)/2 − dz² is −0.09, with z along the axis of Vzz. These counts move charge from anions to cations, so they compare only between sites with like neighbours, and to about 0.03 electron. A positive imbalance makes Vzz more positive, but uneven p orbitals, which aren't counted, often outweigh it.", "The gradient at Ir is less sure than the known error says.", "At Mg1, Mg2, Si1 and Si2, a coarser mesh of k-points may change the gradient by up to a quarter, or by 0.04 × 10²¹ V/m² where it is small.", "The remaining notes are on the crystal's structure and ground state.", "Another structure of this formula, one from OQMD in space group P4/mbm, lies 13 meV per atom below the crystal."]}, "run_times": {"this_property": ["r²SCAN single point with electric field gradients (10 atoms, 2,400 k-points): 24 s on 16 vCPUs (Intel Xeon).", "r²SCAN single point with electric field gradients on a coarser k-mesh as a check (10 atoms, 1,200 k-points): 48 s on 4 vCPUs (Intel Xeon).", "r²SCAN single point (10 atoms, 540 k-points): 14 s on 16 vCPUs (Intel Xeon).", "Together these used 13 vCPU-minutes."]}}